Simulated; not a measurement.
{"fragment": "N2H4", "formula": "H4N2", "covered_by": "O*, 15 in the cell, or 13.5 a nm²", "face": "Mo(321)", "about": "Part of a network of reactions for the thermal atomic layer deposition of Mo on itself. The slab was cut from the crystal at rev-vdW-DF2's lattice (a = 3.149 Å), and is 8.2 Å thick, with its lowest 45% of atoms held. It has narrow (110) terraces, between close-packed steps. In rev-vdW-DF2's tests of this slab with Cl, CO and an adatom, a finer k-mesh than the energies' moved an energy of adsorption by up to 0.02 eV (0.9%), a wider cell (where the site was the same) by 0.010 eV (0.5%), and more held layers by 0.007 eV (0.4%), where the percentages are of those energies' mean size.", "method": "Plane-wave PAW DFT in our DFT code. rev-vdW-DF2 made the structures and vibrations, from starts that learned potentials proposed, and r²SCAN+rVV10, optB88-vdW and RPBE are single points on those structures. optB88-vdW is close kin to rev-vdW-DF2, so their agreement shows little. RPBE has no dispersion, so it binds large fragments too weakly, to the slab and to each other. A star marks what is adsorbed. Energies are electronic, with no zero-point energy unless they say so. PET-MAD ran with D3 dispersion. The slab is Mo66, with its lowest 30 atoms held, in a cell of 1.11 nm² by 25 Å, with a dipole correction. Its k-mesh is 2×2 shifted for structures and 3×3 for energies, which are extrapolated from a Gaussian smearing of 0.2 eV. Each energy had a search for lower electronic states. rev-vdW-DF2's also tested for a magnet, and the other methods have spin only where it found one. In a bond or a structure the slab's atoms are marked (s) and the layer's (l), and z is from the slab's highest atom under the layer alone. Atoms count as bonded within 1.22 times the sum of their covalent radii plus 0.1 Å, and hollows of different stacking aren't told apart. Wavenumbers are with the slab held still, so by the reduced mass the stretch of a bond to one of its atoms is too low, by up to about half where that atom is much the lighter. The layer is held still too, so the stretch of a heavy atom's bond to one of its light atoms can be several times too low. The layer's copies are spectators, and whatever the equation names is added to them. Every structure has that same count, which stay whole on the slab but are arranged anew, and its energy is taken against the layer alone, as its own search arranged it, which needn't be the lowest way. What is added can squeeze the spectators into the rest of a small cell, which can cost more than on a wide face at this coverage. Only a metal atom that is added, bare or in a complex, may bond to spectators, and not if one of its ligands is their like. Any other bond to one counts as another species, and so as another step. Whether such a layer would form, or last at a process's temperature, isn't tested here.", "the_layer_alone_in_rev-vdW-DF2": {"copies_by_their_bonds": {"O to 3 Mo": 7, "O to 4 Mo": 5, "O to 2 Mo": 3}}, "known_errors": ["Against 9 binding energies of H, O and small molecules on Ru, Rh and Ir, derived from measurements, the mean absolute error was 0.33 eV (29% of the mean size) in rev-vdW-DF2, 0.49 (43%) in r²SCAN+rVV10, 0.33 (29%) in optB88-vdW and 0.29 (25%) in RPBE. In rev-vdW-DF2, all of them were too strong. RPBE's error is mostly that of NH₃ and two alkanes, which it binds too weakly or not at all. In rev-vdW-DF2, 7 differences between them of over 0.2 eV (0.61 on average) were 25% off, and 100% had the right sign. So rev-vdW-DF2 missed our pass mark (0.2 eV and 25%, with differences under 50% off and 85% right in sign). Trends between faces are barely tested. No measured case had a halogen, a precursor or a large ligand, or was on Mo or a compound.", "That check is of clean faces. Among spectators only two values were checked, water's binding among O on Ru and CO's barrier to burning among O on Rh (with 0.44 of a layer, against the measured 0.5), and the mean absolute error was 0.18 eV (20% of the mean size) in rev-vdW-DF2, 0.33 (37%) in r²SCAN+rVV10, 0.18 (21%) in optB88-vdW and 0.27 (30%) in RPBE. These are too few for a pass.", "A lower arrangement may exist. A fragment that is no step's reactant has seldom had such a start.", "Of 161 random states and tops on covered faces, a search twice as long from another seed found one lower by over 0.1 eV for 29 (18%), by 1.12 eV at most, and only a higher one for 25. It found one for 1 of the 2 that had none.", "In 14 random cases with no spin in the narrower cells, VASP's r²SCAN+rVV10 gave the saddles' heights over their two ends within 0.008 eV of this program's on average (1.0% of their mean size), and 0.04 eV at worst."], "search": "The learned potential PET-MAD relaxed 68 starts, and then 32 changes to the lowest. Another learned potential relaxed the lowest again. DFT relaxed 3 of the proposed structures.", "reaction": "N2H4(g) → N2H4*", "in_rev-vdW-DF2": {"bonded": "N to 1 Mo (×2)", "bonded_on_the_clean_face": "N to 1 Mo (×2)", "bonds_to_the_slab_Å": {"N1–Mo(s)": [2.3], "N4–Mo(s)": [2.29]}, "own_bonds_Å": {"N1–H2": 1.03, "N1–H3": 1.03, "N1–N4": 1.45, "N4–H5": 1.03, "N4–H6": 1.03}, "bader_charge_e": 0.27, "bader_charges_e": {"N1": -0.71, "H2": 0.4, "H3": 0.43, "N4": -0.69, "H5": 0.43, "H6": 0.41}, "work_function_eV": {"the_layer_alone": 6.08, "with_it": 4.55}, "wavenumbers_cm-1": "118 159 184 308 375 549 611 943 1049 1083 1155 1341 1570 1589 3276 3312 3366 3409", "to_the_nearest_spectators_Å": ["H5–O(l) 2.32", "N4–O(l) 2.58", "N1–O(l) 2.75"], "structure_Å": "N1 0.00 0.00 1.97; H2 0.05 0.84 2.56; H3 -0.68 -0.67 2.36; N4 1.29 -0.65 1.86; H5 2.01 0.08 1.71; H6 1.55 -1.21 2.68; Mo(s) -0.48 -0.03 -0.27; Mo(s) 1.58 -1.88 -0.05; O(l) 3.03 -0.25 -0.35; O(l) 2.85 -2.60 1.21; O(l) -1.88 -1.31 0.44"}, "run_times": ["a search for a fragment's layers with the learned potential PET-MAD (92 atoms): 1,956 s on 16 vCPUs (AMD EPYC).", "anneals by molecular dynamics, and relaxations with a learned potential, and not DFT (81 atoms): 141 s on one shared H100.", "relaxations with a learned potential, and not DFT, 2 runs (81 to 87 atoms): 2 s each on one shared H100.", "rev-vdW-DF2 relaxation of a slab in our DFT code, 8 runs (81 to 87 atoms): 72 to 263 s each on 16 vCPUs (AMD EPYC, Intel Xeon).", "rev-vdW-DF2 single point on a slab in our DFT code, with a search for lower electronic states, 5 runs (81 to 87 atoms): 31 to 705 s each on 16 vCPUs (AMD EPYC, Intel Xeon).", "a search for a fragment's poses with the learned potential PET-MAD (72 atoms): 180 s on 16 vCPUs (AMD EPYC).", "a search for a fragment's poses among spectators with the learned potential PET-MAD (87 atoms): 511 s on 16 vCPUs (Intel Xeon).", "r²SCAN+rVV10 single point on a slab in our DFT code, with a search for lower electronic states, 3 runs (81 to 87 atoms): 190 to 395 s each on 16 vCPUs (AMD EPYC, Intel Xeon).", "optB88-vdW single point on a slab in our DFT code, with a search for lower electronic states, 3 runs (81 to 87 atoms): 64 to 104 s each on 16 vCPUs (AMD EPYC, Intel Xeon).", "RPBE single point on a slab in our DFT code, with a search for lower electronic states, 3 runs (81 to 87 atoms): 53 to 71 s each on 16 vCPUs (AMD EPYC).", "rev-vdW-DF2 force constants of an adsorbate by finite differences in our DFT code (87 atoms): 888 s on 16 vCPUs (AMD EPYC)."]}